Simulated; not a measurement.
{"formula": "K3GdP2", "space_group": "Ibam", "property": "band gap", "method": {"name": "HSE06, without phonons or spin–orbit coupling", "program": "dft", "known_error": "In our tests on 150 semiconductors to which it gave 1 to 4 eV, HSE06 missed the measured gap by 0.3 eV on average, and was up to about 1 eV too narrow in ionic ones."}, "notes": ["HSE06 with spin–orbit coupling isn't set up here for magnets.", "The remaining notes are on the crystal's structure and ground state.", "r²SCAN+rVV10 can choose the wrong magnetic order, or give one to a crystal that really has none."], "caution": "The crystal's structure or ground state is in some doubt; see the notes after the results.", "structure": {"cell": {"a": 7.742, "b": 14.922, "c": 7.138}, "sites": [["K", "4a", 0, 0, 0.25], ["K", "8j", 0.2101, 0.3071, 0], ["Gd", "4b", 0.5, 0, 0.25], ["P", "8j", 0.1958, 0.5987, 0]], "relaxed_in": "r²SCAN+rVV10", "starting_structure": "a calculated one from the Open Quantum Materials Database"}, "values": {"band_gap_eV": 1.73, "gap_type": "direct", "valence_top_at": "Γ", "conduction_bottom_at": "Γ", "least_direct_gap_eV": 1.73, "band_gap_with_spin_orbit_eV": null}, "ground_state": {"method": "r²SCAN+rVV10", "program": "dft", "energy_above_hull_meV_per_atom": 57, "band_gap_eV": 1.44, "magnetic_order": "ferromagnetic", "kind_of_order_is_decided_in_this_method": false}, "notes_on_the_results": {"notes": ["Both edges belong to the majority spin.", "The remaining notes are on the crystal's structure and ground state.", "The magnetic order is undecided, since the lowest states are too close to rank with confidence.", "The gap depends on the order: in r²SCAN+rVV10 and on the same k-points, another state, with opposed spins and no net moment, has a gap that is 0.05 eV wider."]}, "run_times": {"this_property": ["HSE06 single point with band energies (12 atoms, 16 k-points, bands at 1 k-point, spin-polarised): 46 s on 16 vCPUs (Intel Xeon).", "PBEsol+U single point (12 atoms, 9 k-points, spin-polarised): 8 s on 4 vCPUs (Intel Xeon).", "HSE06 single point (12 atoms, 16 k-points, spin-polarised): 13 s on 16 vCPUs (AMD EPYC).", "Together these used 16 vCPU-minutes."]}}